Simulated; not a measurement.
{"formula": "RbCuZrSe3", "space_group": "Cmcm", "property": "relaxed structure and ground state", "method": {"name": "r²SCANh", "program": "dft", "in_general": "The crystal is relaxed with density functional theory in a plane-wave PAW code, using r²SCANh, a hybrid of r²SCAN with a tenth of exact exchange, with spin. DFT starts from a learned potential's guess (PET-MAD or PET-OMat) where that lies near the starting structure, and from the starting structure too where the guess goes far. A few collinear magnetic orders are tried wherever a moment survives, and the relaxation keeps the starting symmetry unless such an order lowers it. All this is at 0 K, for perfectly ordered crystals, without zero-point energy, spin–orbit coupling, a Hubbard U or long-range dispersion forces. Here r²SCAN relaxes each crystal first and searches its magnetic orders. r²SCANh then relaxes it again on a coarser k-mesh, and its energy is corrected to the usual mesh by the change that r²SCAN shows between the two. That leaves an error of about 2 meV per atom in an insulator, and up to 20 in a metal. Where both functionals give a crystal no moments and a gap of over 0.15 eV, and r²SCAN shows that the coarser mesh displaces its structure, that is corrected in the same way."}, "values": {"volume_Å3_per_atom": 25.51, "density_g_per_cm3": 5.18, "formation_energy_eV_per_atom": -1.377, "band_gap_eV": 1.05, "least_direct_gap_eV": 1.05, "magnetic_order": "none"}, "structure": {"cell": {"a": 3.913, "b": 15.305, "c": 10.22}, "sites": [["Rb", "4c", 0, 0.2539, 0.25], ["Cu", "4c", 0, 0.5333, 0.25], ["Zr", "4a", 0, 0, 0], ["Se", "4c", 0, 0.9378, 0.25], ["Se", "8f", 0, 0.3819, 0.5519]], "relaxed_in": "r²SCANh", "starting_structure": "a calculated one from the Alexandria database", "before_relaxation": {"space_group": "Cmcm", "cell": {"a": 3.933, "b": 15.591, "c": 10.269}, "sites": [["Rb", "4c", 0, 0.2526, 0.25], ["Cu", "4c", 0, 0.5312, 0.25], ["Zr", "4a", 0, 0, 0], ["Se", "4c", 0, 0.9361, 0.25], ["Se", "8f", 0, 0.3829, 0.5531]]}}, "notes_on_the_results": {"notes": ["Relaxed RbCuZrSe₃: space group Cmcm, 12 atoms in the primitive cell, 25.51 Å³ per atom, 5.18 g/cm³", "Neighbours: Rb has 8 Se (2 at 3.43, 4 at 3.50 and 2 at 3.65 Å). Cu has 4 Se (2 at 2.41 and 2 at 2.44 Å) and 4 Zr at 3.26 Å [CuSe₄ tetrahedron, angles 106 to 115°]. Zr has 6 Se (4 at 2.72 and 2 at 2.73 Å) and 4 Cu at 3.26 Å [ZrSe₆ octahedron]. Se1 has 2 Cu at 2.44 Å (106° apart), 2 Zr at 2.73 Å and 2 Rb at 3.43 Å. Se2 has 1 Cu at 2.41 Å, 2 Zr at 2.72 Å and 3 Rb (2 at 3.50 and 1 at 3.65 Å). The shortest Rb–Cu distance is 3.90 Å, Rb–Rb 3.91 Å, Cu–Cu 3.91 Å and Zr–Zr 3.91 Å.", "Formation energy: −1.377 eV per atom, from bcc Rb (space group Im-3m), fcc Cu (space group Fm-3m), ω-Zr (space group P6/mmm; r²SCANh puts this form 13 meV per atom lower than hcp Zr) and trigonal Se (space group P3_121).", "Magnetism: no moments. No lower state with moments came from a search in r²SCAN, or from a start with high spins in r²SCANh.", "r²SCAN had relaxed the crystal to 25.56 Å³ per atom.", "Band gap (r²SCANh): 1.05 eV, direct, at Γ. On this structure r²SCAN's gap is 0.52 eV, and direct."]}, "run_times": {"this_calculation": ["The learned potential PET-MAD, first guess at the structure, which DFT may not use (12 atoms): 10 s on 4 vCPUs (Intel Xeon).", "r²SCAN single point, 5 runs (12 atoms): from 14 s (48 k-points) to 27 s (160 k-points) on 4 vCPUs, summing to 93 s.", "r²SCAN relaxation (12 atoms, 81 k-points, 4 steps): 8 s on 16 vCPUs (AMD EPYC).", "r²SCANh single point, 3 runs (12 atoms): from 34 s (48 k-points) to 3.4 min (48 k-points, spin-polarised) on 16 vCPUs, summing to 4.6 min.", "r²SCANh single point, 2 runs (12 atoms, 48 k-points): 2.4 min and 6.3 min (spin-polarised) on 16 vCPUs (Intel Xeon).", "PBEsol+U single point (12 atoms, 10 k-points, spin-polarised): 10 s on 4 vCPUs (Intel Xeon).", "r²SCANh relaxation (12 atoms, 48 k-points, 4 steps): 57 s on 16 vCPUs (AMD EPYC).", "r²SCAN single point with band energies (12 atoms, 80 k-points, bands at 99 k-points): 18 s on 16 vCPUs (AMD EPYC).", "r²SCAN single point with band energies (12 atoms, 80 k-points, bands at 8 k-points): 19 s on 4 vCPUs (Intel Xeon).", "r²SCANh single point with band energies (12 atoms, 81 k-points, bands at 3 k-points): 51 s on 16 vCPUs (AMD EPYC).", "Together these used 4.3 vCPU-hours."]}}